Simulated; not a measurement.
{"formula": "Y5Mg4Ru4", "space_group": "I4/m", "property": "relaxed structure and formation energy", "method": {"name": "r²SCAN", "program": "dft", "known_error": "On alloys and other crystals with few anions or none in our tests, it missed measured formation enthalpies by 0.05 eV per atom and volumes by 1.5% on average. Its competing phases and elements may have used any of our builds. Put on one zero, their energies agreed within 0.13 meV per atom in nine of ten, but about one magnetic run in fifty ended in another state."}, "notes": ["A learned potential took the relaxation's first steps, and DFT finished it. No distortion of lower symmetry was looked for, except any that an order of spins or orbitals brings, so the crystal may be unstable against one.", "The hull is built from a list of measured and predicted phases of these elements, in the same method. Most of those were relaxed by a learned potential and then loosely by DFT, which in a few left the potential's cell as it was.", "In our tests the cohesive energies of 22 transition metals missed by 0.4 eV per atom on average, and a compound carries its elements' errors in proportion.", "The states at the Fermi level are averaged over about 0.1 eV.", "A label such as Y1 counts that element's sites, in the structure's order.", "The formation energy is relative to hcp Y (ferromagnetic in r²SCAN, unlike the real metal; the moments lower that metal by about 40 meV per Y atom), hcp Mg and hcp Ru.", "Our list of phases has no other structure of this formula, so none was compared."], "structure": {"cell": {"a": 11.552, "c": 4.152}, "sites": [["Y", "2a", 0, 0, 0], ["Y", "8h", 0.2952, 0.3695, 0], ["Mg", "8h", 0.1107, 0.5834, 0], ["Ru", "8h", 0.0578, 0.2374, 0]], "relaxed_in": "r²SCAN", "before_relaxation": {"source": "a calculated one from the Alexandria database", "space_group": "I4/m", "cell": {"a": 11.508, "c": 4.233}, "sites": [["Y", "2a", 0, 0, 0], ["Y", "8h", 0.2953, 0.3704, 0], ["Mg", "8h", 0.11, 0.5848, 0], ["Ru", "8h", 0.0604, 0.2399, 0]]}}, "values": {"formation_energy_eV_per_atom": -0.216, "energy_above_hull_meV_per_atom": 45, "cohesive_energy_eV_per_atom": 4.26, "band_gap_eV": 0.0, "states_at_fermi_level_per_eV_per_atom": 0.4, "unenhanced_sommerfeld_coefficient_mJ_per_K2_per_mol_of_atoms": 0.94, "density_g_per_cm3": 5.67, "volume_Å3_per_atom": 21.31, "magnetic_order": "none", "dimensions_of_bonding": 3, "is_polar": false, "nearest_neighbours_Å": {"Mg–Ru": 2.73, "Y–Ru": 2.82}, "neighbours": {"Y1": "4 Ru at 2.82 Å and 8 Y at 3.49 Å [distorted cuboctahedron]", "Y2": "5 Ru (2 at 2.95, 2 at 3.03 and 1 at 3.14 Å), 4 Mg (2 at 3.22, 1 at 3.26 and 1 at 3.30 Å) and 4 Y (2 at 3.49 and 2 at 3.61 Å)", "Mg": "3 Ru (2 at 2.73 and 1 at 2.84 Å), 5 Mg (4 at 3.07 and 1 at 3.20 Å) and 4 Y (2 at 3.22, 1 at 3.26 and 1 at 3.30 Å) [cuboctahedron]", "Ru": "3 Mg (2 at 2.73 and 1 at 2.84 Å) and 6 Y at 2.82 to 3.14 Å"}, "shortest_distances_of_other_pairs_Å": {"Ru–Ru": 3.99}, "lowest_mixture_of_other_formulas": [{"formula": "Y2Mg2Ru", "space_group": "I4/mmm", "share_of_atoms": 0.769, "formation_energy_eV_per_atom": -0.246, "structure_is_by_analogy": true}, {"formula": "YRu2", "space_group": "P6_3/mmc", "share_of_atoms": 0.231, "formation_energy_eV_per_atom": -0.314, "structure_is_from": "the Materials Project"}], "energy_above_that_mixture_meV_per_atom": 45}, "notes_on_the_results": {"notes": ["The relaxed crystal is itself among the listed phases, one from Alexandria.", "No lower state came from starting with parallel or opposed spins."]}, "run_times": {"relaxation_and_ground_state": ["The learned potential PET-MAD, first guess at the structure, which DFT may not use (13 atoms): 20 s on 4 vCPUs (Intel Xeon).", "r²SCAN single point, 7 runs (13 atoms): from 7 s (135 k-points, light settings) to 35 s (135 k-points, spin-polarised, light settings) on 4 vCPUs, summing to 1.8 min.", "r²SCAN single point, 6 runs: from 6 s (13 atoms, 324 k-points) to 61 s (26 atoms, 96 k-points, spin-polarised, light settings) on 16 vCPUs (AMD EPYC), summing to 2.3 min.", "r²SCAN relaxation (13 atoms, 160 k-points, 4 steps): 11 s on 16 vCPUs (AMD EPYC).", "r²SCAN single point with band energies (13 atoms, 160 k-points, bands at 114 k-points): 31 s on 4 vCPUs (Intel Xeon Platinum 8375C).", "Together these used 51 vCPU-minutes."]}}